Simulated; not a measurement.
{"formula": "Ti2Si", "space_group": "Pnma", "property": "orbital make-up of the electronic states", "method": {"name": "r²SCAN, with Löwdin's projections of the states", "program": "our DFT code", "known_error": "In our tests on 61 crystals, our DFT code and VASP agreed within 0.05 eV on a centre and 1 point on a share nine times in ten, but another choice of orbitals often changes a share by 10 to 60% of itself, and typically moves a centre by 0.1 eV, or by 0.3 for an early metal's d and 0.7 for a metal's p."}, "notes": ["Our DFT code projects the states on free atoms' orbitals, made orthogonal by Löwdin's method, and our own script averages over energy, so counts and shares are approximate.", "A shell's centre is the mean energy of the middle 80% of its filled states, over all its element's atoms, and its marks are the means around their 10% and 90% points. Its count includes its share of the bonds, so a formally empty shell has one too.", "Energies are from the Fermi level, and states are counted down to −17 eV. A shell may have gaps between its marks, so its centre is a mean and needn't be a level. Weight in a distant band can pull a mark far out, and the centre too.", "Densities of states are of both spins, and are converged to about 5%, except beside narrow peaks and in dips. Those at the Fermi level are averaged over about 0.1 eV, so beside a steep edge they take in its tail.", "The rest of the states lies in shells that aren't named, such as most elements' outer s, or in no orbital, as between the atoms. Most metals' empty p shells aren't projected on, so their neighbours' counts and shares take in part of that weight."], "caution": "The crystal's structure or ground state is in some doubt; see the notes after the results.", "values": {"filled_shells": {"Ti 3d": {"electrons_per_atom": 3.0, "centre_eV": -1.64, "lower_mark_eV": -4.5, "upper_mark_eV": -0.3}, "Si 3p": {"electrons_per_atom": 3.2, "centre_eV": -3.25, "lower_mark_eV": -5.2, "upper_mark_eV": -1.5}}, "states_at_the_fermi_level_per_eV_per_atom": 0.79, "mean_states_per_eV_per_atom_in_ranges_from_the_fermi_level": {"−1.5 to 0 eV": 0.87, "−0.3 to 0 eV": 0.71, "0 to 0.3 eV": 0.7, "0 to 1.5 eV": 0.83}, "shares_at_the_fermi_level_percent": {"Ti 3d": 90, "Si 3p": 4, "the rest": 6}, "states_at_the_fermi_level_per_eV_per_atom_of_its_element": {"Ti 3d": 1.06, "Si 3p": 0.094}}, "structure": {"cell": {"a": 5.326, "b": 4.223, "c": 8.122}, "sites": [["Ti", "4c", 0.0982, 0.25, 0.1901], ["Ti", "4c", 0.1569, 0.25, 0.5331], ["Si", "4c", 0.1913, 0.25, 0.8575]], "relaxed_in": "r²SCAN", "starting_structure": "a calculated one from the Open Quantum Materials Database"}, "ground_state": {"method": "r²SCAN", "program": "our DFT code", "energy_above_hull_meV_per_atom": 74, "magnetic_order": "antiferromagnetic", "kind_of_order_is_decided_in_this_method": false}, "notes_on_the_results": {"notes": ["Within 1.5 eV of the Fermi level the density of states, per eV and atom and averaged over about 0.1 eV, is highest (1.14) at the upper end of that range. Within 1.5 eV of the Fermi level it is lowest (0.54) at −0.35 eV.", "The remaining notes are on the crystal's structure and ground state.", "The crystal lies 74 meV per atom above another structure of this formula, one built by analogy with a form of Hf₂Si, in space group I4/mcm.", "The magnetic order is undecided, since the lowest states are too close to rank with confidence. DFT often gives a metal weak moments that the real one lacks, so this one's may not be real."]}, "run_times": {"this_property": ["Our DFT code, r²SCAN single point with density of states (12 atoms, 315 k-points, 1,664-point k-mesh for the density of states, spin-polarised): 97 s on 16 vCPUs (AMD EPYC)."]}}